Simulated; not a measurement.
{"material": "amorphous Lu₀.₇Ba₀.₃O₁.₃₅ on 4H-SiC", "family": "amorphous insulators on GaN and silicon carbide", "design": {"channel": "4H-SiC", "host": "Lu", "guest": "Ba", "share": 0.3, "nitrogen": 0}, "what": "one cell of amorphous Lu₀.₇Ba₀.₃O₁.₃₅", "formula": "Ba12Lu28O54", "method": "Quenched from the melt with the learned potential PET-MAD, which also gave the vibrations, and relaxed with its cell in r²SCAN (our DFT code). The gap with vibrations is from one snapshot, so its difference from the gap at rest is noisy. A gap is at Γ. It passes over one filled level for every 20 anions, and up to as many empty ones that are spread over fewer than ten atoms. The optical permittivity is from r²SCAN in VASP.", "check_against_measurements": {"summary": "Barriers for holes were compared with 18 photoemission values from three groups, mostly of simple oxides on GaN. A change of insulator within one group's values was 0.63 eV off, against 1.03 eV for predicting no change, but among the metal oxides alone it was hardly better than predicting no change. Barriers for electrons failed the same check (1.6 eV off, no better than no change), and oxynitrides, the interface's own dipole and the other properties are unchecked.", "properties": {"barrier for holes": {"bar": "missed, with an error in a change of 0.63 eV, where 0.5 was allowed and predicting no change gives 1.03", "least_change_taken_as_resolved": "0.65 eV"}}, "failed": {"barrier for electrons": "an error in a change of 1.63 eV, against a bar of 0.50 and 1.60 for predicting no change"}}, "known_limit": "Against 12 measured cases on GaN and SiC, ten of this method's conduction edges were within about 0.8 eV, as often high as low. MgO's was about 3 eV too low, and that of an oxide of Al and Ti 1.5 eV too high. So a change in the barrier for electrons between insulators was no better than predicting none.", "caveats": ["By our own rule, a cell is partly crystallised if its cations' strongest Bragg peak is over half a perfect crystal's. Glassy ones have 0.15 to 0.4 of it, and some lie between.", "The hybrid's gaps of these glasses can miss those of real films by about 2 eV either way. Silica's is 9.9 eV against a measured 8.9 (Afanas'ev and Stesmans, 2000), and MgO's barriers on GaN are 2.3 eV for holes and 0.1 for electrons, against a measured 1.2 and 2.8 (Supardan and colleagues, 2019)."], "quench_ps": 14.1, "partly_crystallised": false, "density_g_cm3": 7.752, "optical_permittivity_zz": 3.576, "gap_ev": {"r2scan": 3.232, "hse06": 4.343, "dielectric_dependent_pbe0": 5.341, "dielectric_dependent_pbe0_with_vibrations": 5.202}, "cations": {"Ba": {"anions_around": 5.417, "median_bond_angstrom": 2.676}, "Lu": {"anions_around": 5.714, "median_bond_angstrom": 2.214}}, "largest_force_left_ev_angstrom": 0.018, "structure_from_learned_potential": {"lattice_angstrom": [[11.679, 0.0, 0.0], [0.0, 11.679, 0.0], [0.0, 0.0, 11.679]], "sites_fractional": [["O", 0.4946, 0.6025, 0.2645], ["Ba", 0.666, 0.3626, 0.4658], ["Lu", 0.8471, 0.0359, 0.0374], ["Lu", 0.8368, 0.3521, 0.9632], ["Lu", 0.4372, 0.5733, 0.5616], ["Lu", 0.641, 0.9931, 0.7521], ["O", 0.8529, 0.5383, 0.976], ["O", 0.6846, 0.818, 0.8311], ["Ba", 0.5395, 0.8798, 0.1233], ["O", 0.7687, 0.5031, 0.3375], ["Lu", 0.6503, 0.6394, 0.3547], ["Lu", 0.7277, 0.6738, 0.942], ["Lu", 0.6721, 0.7167, 0.6686], ["O", 0.6811, 0.399, 0.0919], ["O", 0.3551, 0.4416, 0.4487], ["Lu", 0.2998, 0.355, 0.0529], ["O", 0.0638, 0.8545, 0.5827], ["Ba", 0.2138, 0.4105, 0.6686], ["Lu", 0.8648, 0.8949, 0.7969], ["O", 0.2906, 0.9882, 0.5869], ["O", 0.2671, 0.8026, 0.7677], ["O", 0.1207, 0.6045, 0.6264], ["O", 0.71, 0.6696, 0.1468], ["Lu", 0.0577, 0.8457, 0.9986], ["Ba", 0.0139, 0.4873, 0.3626], ["O", 0.1831, 0.3779, 0.2185], ["Lu", 0.0471, 0.2463, 0.1704], ["Lu", 0.2191, 0.7884, 0.2175], ["Ba", 0.8729, 0.8028, 0.2293], ["O", 0.4963, 0.7051, 0.6862], ["O", 0.8688, 0.852, 0.9788], ["Lu", 0.9888, 0.2219, 0.5014], ["O", 0.9455, 0.1108, 0.6492], ["Ba", 0.6839, 0.0052, 0.4388], ["Ba", 0.4173, 0.1725, 0.6405], ["O", 0.9563, 0.1993, 0.3236], ["Lu", 0.2787, 0.0135, 0.4091], ["O", 0.0597, 0.7384, 0.1445], ["O", 0.9439, 0.325, 0.8159], ["Lu", 0.1085, 0.024, 0.649], ["O", 0.557, 0.5997, 0.9538], ["O", 0.1953, 0.1318, 0.2735], ["O", 0.3869, 0.1619, 0.4331], ["O", 0.4342, 0.458, 0.7081], ["Lu", 0.0926, 0.7501, 0.736], ["Lu", 0.8082, 0.2112, 0.7203], ["O", 0.7033, 0.0193, 0.1425], ["O", 0.703, 0.3194, 0.8423], ["O", 0.3599, 0.928, 0.2571], ["O", 0.7433, 0.9038, 0.6318], ["O", 0.1115, 0.0851, 0.478], ["Lu", 0.8898, 0.8176, 0.5225], ["O", 0.4181, 0.3523, 0.2063], ["Lu", 0.2733, 0.287, 0.3649], ["Ba", 0.3411, 0.6281, 0.8775], ["O", 0.7126, 0.7877, 0.4293], ["O", 0.9381, 0.2018, 0.018], ["O", 0.468, 0.9781, 0.7385], ["O", 0.967, 0.6903, 0.4223], ["O", 0.1897, 0.1658, 0.7521], ["O", 0.148, 0.8787, 0.3513], ["O", 0.1287, 0.3343, 0.4821], ["O", 0.612, 0.57, 0.5192], ["Ba", 0.2983, 0.0003, 0.8682], ["Lu", 0.1489, 0.7237, 0.4736], ["O", 0.327, 0.5437, 0.0881], ["Ba", 0.0823, 0.5436, 0.0474], ["Ba", 0.5728, 0.2076, 0.0884], ["Lu", 0.3815, 0.8396, 0.6418], ["O", 0.3331, 0.7198, 0.512], ["Lu", 0.0916, 0.2391, 0.8858], ["O", 0.4322, 0.054, 0.0423], ["O", 0.1941, 0.1908, 0.0378], ["O", 0.227, 0.8926, 0.0569], ["Lu", 0.5192, 0.5021, 0.1023], ["O", 0.4631, 0.3757, 0.9666], ["O", 0.0973, 0.6943, 0.9043], ["Lu", 0.5733, 0.4502, 0.8312], ["O", 0.2, 0.6339, 0.3162], ["O", 0.6502, 0.142, 0.6374], ["O", 0.8833, 0.9545, 0.4004], ["Lu", 0.7981, 0.5067, 0.1605], ["O", 0.944, 0.4003, 0.1505], ["Ba", 0.9042, 0.5108, 0.7042], ["O", 0.8469, 0.3262, 0.5718], ["O", 0.8909, 0.7369, 0.7007], ["Lu", 0.2795, 0.0481, 0.1341], ["O", 0.7064, 0.5758, 0.7766], ["O", 0.1853, 0.3939, 0.9059], ["Lu", 0.0273, 0.0241, 0.3225], ["O", 0.9938, 0.9913, 0.1413], ["O", 0.0482, 0.9275, 0.8195], ["Lu", 0.333, 0.519, 0.2797], ["O", 0.7829, 0.059, 0.8539]]}, "structure_after_r2scan": {"lattice_angstrom": [[11.546, -0.115, -0.214], [-0.115, 11.546, -0.169], [-0.214, -0.169, 11.916]], "sites_fractional": [["O", 0.4923, 0.6064, 0.2611], ["Ba", 0.6321, 0.3618, 0.447], ["Lu", 0.8521, 0.0382, 0.0318], ["Lu", 0.8386, 0.3615, 0.9534], ["Lu", 0.4327, 0.5724, 0.5602], ["Lu", 0.6407, 0.9797, 0.7488], ["O", 0.86, 0.5457, 0.9852], ["O", 0.692, 0.8133, 0.8294], ["Ba", 0.543, 0.8792, 0.1387], ["O", 0.7555, 0.4958, 0.3313], ["Lu", 0.6495, 0.6431, 0.3508], ["Lu", 0.7322, 0.6734, 0.9452], ["Lu", 0.672, 0.7048, 0.6755], ["O", 0.6852, 0.403, 0.0769], ["O", 0.3529, 0.4367, 0.4436], ["Lu", 0.3087, 0.3488, 0.046], ["O", 0.0663, 0.8551, 0.5837], ["Ba", 0.2088, 0.4095, 0.6864], ["Lu", 0.8708, 0.8935, 0.7982], ["O", 0.2967, 0.9868, 0.5905], ["O", 0.2681, 0.8017, 0.7733], ["O", 0.1182, 0.6041, 0.6223], ["O", 0.708, 0.6679, 0.1429], ["Lu", 0.0643, 0.8398, 0.9978], ["Ba", 0.0086, 0.4817, 0.3625], ["O", 0.1905, 0.3674, 0.2369], ["Lu", 0.0493, 0.241, 0.1659], ["Lu", 0.2229, 0.7869, 0.2259], ["Ba", 0.8717, 0.8151, 0.2256], ["O", 0.4933, 0.6976, 0.695], ["O", 0.8749, 0.8538, 0.9764], ["Lu", 0.9685, 0.2149, 0.5023], ["O", 0.9459, 0.1103, 0.6524], ["Ba", 0.6797, 0.0134, 0.4428], ["Ba", 0.4235, 0.1781, 0.6569], ["O", 0.9709, 0.2099, 0.3224], ["Lu", 0.2902, 0.0142, 0.4163], ["O", 0.0594, 0.7431, 0.1452], ["O", 0.9405, 0.3305, 0.8071], ["Lu", 0.1142, 0.0298, 0.6448], ["O", 0.5568, 0.6002, 0.9492], ["O", 0.2003, 0.1259, 0.2808], ["O", 0.3847, 0.1747, 0.4496], ["O", 0.4378, 0.4459, 0.6953], ["Lu", 0.0919, 0.7485, 0.7345], ["Lu", 0.8006, 0.2079, 0.7178], ["O", 0.7102, 0.0212, 0.1307], ["O", 0.6948, 0.3102, 0.8412], ["O", 0.3675, 0.93, 0.2681], ["O", 0.7253, 0.8852, 0.6186], ["O", 0.1269, 0.107, 0.483], ["Lu", 0.886, 0.8246, 0.5184], ["O", 0.4419, 0.3613, 0.1836], ["Lu", 0.2386, 0.2774, 0.3972], ["Ba", 0.3404, 0.6295, 0.8838], ["O", 0.7174, 0.8074, 0.3856], ["O", 0.9364, 0.2085, 0.008], ["O", 0.4665, 0.9795, 0.7594], ["O", 0.9588, 0.6941, 0.4181], ["O", 0.1937, 0.1662, 0.7586], ["O", 0.1497, 0.8803, 0.3567], ["O", 0.1009, 0.3451, 0.5072], ["O", 0.6109, 0.5846, 0.5168], ["Ba", 0.2958, 0.0026, 0.8791], ["Lu", 0.1463, 0.7229, 0.4731], ["O", 0.3248, 0.5397, 0.0852], ["Ba", 0.0872, 0.5433, 0.052], ["Ba", 0.5871, 0.2051, 0.0451], ["Lu", 0.3819, 0.8383, 0.6541], ["O", 0.331, 0.7208, 0.5178], ["Lu", 0.0851, 0.2339, 0.8843], ["O", 0.4361, 0.0539, 0.0543], ["O", 0.1939, 0.1859, 0.0383], ["O", 0.235, 0.8871, 0.0649], ["Lu", 0.5252, 0.5077, 0.1023], ["O", 0.4566, 0.3719, 0.9481], ["O", 0.0979, 0.6893, 0.9007], ["Lu", 0.5706, 0.4485, 0.828], ["O", 0.2006, 0.6295, 0.3154], ["O", 0.6439, 0.1263, 0.6386], ["O", 0.8929, 0.9826, 0.422], ["Lu", 0.8025, 0.5073, 0.1611], ["O", 0.9495, 0.4001, 0.1515], ["Ba", 0.9023, 0.5053, 0.679], ["O", 0.8202, 0.3117, 0.5628], ["O", 0.89, 0.738, 0.6914], ["Lu", 0.2853, 0.0487, 0.143], ["O", 0.715, 0.5661, 0.7815], ["O", 0.1799, 0.3898, 0.9099], ["Lu", 0.0351, 0.0303, 0.3259], ["O", 0.998, 0.0121, 0.1455], ["O", 0.0542, 0.9278, 0.824], ["Lu", 0.3315, 0.5045, 0.2763], ["O", 0.7856, 0.0567, 0.847]]}, "run_times": ["r²SCAN and HSE06 on the channel's crystal in our DFT code (8 atoms): 8 s on 16 vCPUs (Intel Xeon).", "melt, quench and vibrations of the glass with PET-MAD, 6 runs (94 atoms): 1,354 to 1,436 s each on 4 vCPUs (AMD EPYC).", "r²SCAN relaxation of the glass in our DFT code, 6 runs (94 atoms): 343 to 1,235 s each on 16 vCPUs (AMD EPYC, Intel Xeon).", "levels of the glass in our DFT code, once with HSE06 and twice with dielectric-dependent PBE0, 6 runs (94 atoms): 731 to 1,010 s each on 16 vCPUs (Intel Xeon).", "melt and quench of the insulator on the channel with PET-MAD, 10 runs (274 atoms): 994 to 2,173 s each on 16 vCPUs (AMD EPYC).", "r²SCAN relaxation of the stack in our DFT code, 10 runs (370 atoms): 342 to 530 s each on 16 vCPUs (AMD EPYC, Intel Xeon)."]}